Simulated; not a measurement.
{"formula": "SrMn5Cl12", "space_group": "C2/m", "property": "orbital make-up of the electronic states", "method": {"name": "r²SCAN+U+rVV10 (U = 1.7 eV on Mn), with Löwdin's projections of the states", "program": "our DFT code", "known_error": "In our tests on eleven compounds of Cr to Ni, VASP's U, which acts on other orbitals than our DFT code's, gave the d states 1 to 9 points more of the valence edge, in one made the lowest empty state another band's, and moved the d states' centre up by up to 0.4 eV and the anion's p down by up to 0.6 in the five where those were compared, while another choice of orbitals often changes a share by 10 to 60% of itself."}, "notes": ["Our DFT code projects the states on free atoms' orbitals, made orthogonal by Löwdin's method, and our own script averages over energy, so counts and shares are approximate.", "A shell's centre is the mean energy of the middle 80% of its filled states, over all its element's atoms, and its marks are the means around their 10% and 90% points. Its count includes its share of the bonds, so a formally empty shell has one too.", "Energies are from the valence-band top, and states are counted down to −12 eV, or −17 for Cl 3p. A shell may have gaps between its marks, so its centre is a mean and needn't be a level. Weight in a distant band can pull a mark far out, and the centre too.", "The U lowers the filled states of the shell that it acts on and raises the empty ones, so these figures depend on its size.", "The shares of the highest filled and the lowest empty state are means over any states that are degenerate with them. Those within 0.3 eV can differ, since a flatter band nearby can outweigh that state.", "The rest of the states lies in shells that aren't named, such as most elements' outer s, or in no orbital, as between the atoms. Most metals' empty p shells aren't projected on, so their neighbours' counts and shares take in part of that weight.", "The empty d shell of Sr is projected on for the shares, and not for the counts.", "The d shell of Sr is wide enough to take in part of the neighbours' states, so its weight in the filled states can be too high.", "The remaining notes are on the crystal's structure and ground state.", "In our tests on five chlorides and bromides, the gap in r²SCAN with a U was up to 1.5 eV too narrow.", "r²SCAN+U+rVV10 can choose the wrong magnetic order, or give one to a crystal that really has none."], "caution": "The crystal's structure or ground state is in some doubt; see the notes after the results.", "values": {"filled_shells": {"Mn 3d": {"electrons_per_atom": 5.2, "centre_eV": -2.86, "lower_mark_eV": -4.2, "upper_mark_eV": -0.7}, "Cl 3p": {"electrons_per_atom": 5.6, "centre_eV": -2.49, "lower_mark_eV": -4.1, "upper_mark_eV": -0.9}}, "shares_within_0.3_eV_of_the_valence_band_top_percent": {"Cl 3p": 65, "Mn 3d": 34, "the rest": 1}, "shares_within_0.3_eV_of_the_conduction_band_bottom_percent": {"Mn 3d": 84, "Sr 4d": 4, "Cl 3p": 2, "the rest": 10}, "shares_of_the_highest_filled_state_percent": {"Cl 3p": 65, "Mn 3d": 34, "the rest": 1}, "shares_of_the_lowest_empty_state_percent": {"Mn 3d": 86, "Cl 3p": 2, "the rest": 13}, "other_spins_edge_below_the_valence_band_top_eV": 0.15, "other_spins_edge_above_the_conduction_band_bottom_eV": 0.21, "top_and_bottom_have_opposite_spins": false}, "structure": {"cell": {"a": 6.573, "b": 11.384, "c": 11.789, "beta": 100.71}, "sites": [["Sr", "2a", 0, 0, 0], ["Mn", "2d", 0, 0.5, 0.5], ["Mn", "4g", 0, 0.3333, 0], ["Mn", "4h", 0, 0.1666, 0.5], ["Cl", "4i", 0.1263, 0, 0.3821], ["Cl", "4i", 0.3285, 0, 0.8739], ["Cl", "8j", 0.1289, 0.3339, 0.3849], ["Cl", "8j", 0.2274, 0.1853, 0.1262]], "relaxed_in": "r²SCAN+U+rVV10 (U = 1.7 eV on Mn)", "starting_structure": "a calculated one from the Alexandria database"}, "ground_state": {"method": "r²SCAN+U+rVV10", "program": "our DFT code", "energy_above_hull_meV_per_atom": 36, "magnetic_order": "ferrimagnetic", "kind_of_order_is_decided_in_this_method": false}, "notes_on_the_results": {"notes": ["The remaining notes are on the crystal's structure and ground state.", "The magnetic order is undecided, since the lowest states are too close to rank with confidence."]}, "run_times": {"this_property": ["Our DFT code, r²SCAN+U+rVV10 single point with density of states, 2 runs (18 atoms, 75 k-points, 500-point k-mesh for the density of states, spin-polarised): 1.8 to 1.9 min each on 16 vCPUs (AMD EPYC).", "Of these, the runs added for the analysis of the shells (methods run: r²SCAN+U+rVV10) used 28 vCPU-minutes.", "Of these, the runs added for the analysis of the band edges (methods run: r²SCAN+U+rVV10) used 30 vCPU-minutes.", "A calculation may also rest on runs that weren't added for it."]}}